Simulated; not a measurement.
{"material": "amorphous Mg₀.₆Y₀.₄O₁.₂ on 4H-SiC", "family": "amorphous insulators on GaN and silicon carbide", "design": {"channel": "4H-SiC", "host": "Mg", "guest": "Y", "share": 0.4, "nitrogen": 0}, "what": "one cell of amorphous Mg₀.₆Y₀.₄O₁.₂", "formula": "Mg30Y20O60", "method": "Quenched from the melt with the learned potential PET-MAD, which also gave the vibrations, and relaxed with its cell in r²SCAN (our DFT code). The gap with vibrations is from one snapshot, so its difference from the gap at rest is noisy. A gap is at Γ. It passes over one filled level for every 20 anions, and up to as many empty ones that are spread over fewer than ten atoms. The optical permittivity is from r²SCAN in VASP.", "check_against_measurements": {"summary": "Barriers for holes were compared with 18 photoemission values from three groups, mostly of simple oxides on GaN. A change of insulator within one group's values was 0.63 eV off, against 1.03 eV for predicting no change, but among the metal oxides alone it was hardly better than predicting no change. Barriers for electrons failed the same check (1.6 eV off, no better than no change), and oxynitrides, the interface's own dipole and the other properties are unchecked.", "properties": {"barrier for holes": {"bar": "missed, with an error in a change of 0.63 eV, where 0.5 was allowed and predicting no change gives 1.03", "least_change_taken_as_resolved": "0.65 eV"}}, "failed": {"barrier for electrons": "an error in a change of 1.63 eV, against a bar of 0.50 and 1.60 for predicting no change"}}, "known_limit": "Against 12 measured cases on GaN and SiC, ten of this method's conduction edges were within about 0.8 eV, as often high as low. MgO's was about 3 eV too low, and that of an oxide of Al and Ti 1.5 eV too high. So a change in the barrier for electrons between insulators was no better than predicting none.", "caveats": ["By our own rule, a cell is partly crystallised if its cations' strongest Bragg peak is over half a perfect crystal's. Glassy ones have 0.15 to 0.4 of it, and some lie between.", "The hybrid's gaps of these glasses can miss those of real films by about 2 eV either way. Silica's is 9.9 eV against a measured 8.9 (Afanas'ev and Stesmans, 2000), and MgO's barriers on GaN are 2.3 eV for holes and 0.1 for electrons, against a measured 1.2 and 2.8 (Supardan and colleagues, 2019)."], "quench_ps": 13.8, "partly_crystallised": false, "density_g_cm3": 3.993, "optical_permittivity_zz": 3.301, "gap_ev": {"r2scan": 3.991, "hse06": 4.95, "dielectric_dependent_pbe0": 6.167, "dielectric_dependent_pbe0_with_vibrations": 6.01}, "cations": {"Mg": {"anions_around": 4.667, "median_bond_angstrom": 2.019}, "Y": {"anions_around": 6.4, "median_bond_angstrom": 2.288}}, "largest_force_left_ev_angstrom": 0.045, "structure_from_learned_potential": {"lattice_angstrom": [[11.349, 0.0, 0.0], [0.0, 11.349, 0.0], [0.0, 0.0, 11.349]], "sites_fractional": [["O", 0.8887, 0.0853, 0.9242], ["Y", 0.8047, 0.0363, 0.1049], ["O", 0.758, 0.5663, 0.4191], ["O", 0.7866, 0.1651, 0.6948], ["O", 0.3058, 0.0143, 0.6004], ["Y", 0.3661, 0.4232, 0.7065], ["Mg", 0.1058, 0.5485, 0.1408], ["Y", 0.0671, 0.1155, 0.0193], ["Mg", 0.4976, 0.2382, 0.4818], ["O", 0.2646, 0.5098, 0.5304], ["Mg", 0.8694, 0.3106, 0.7653], ["O", 0.4228, 0.5634, 0.869], ["O", 0.4306, 0.0462, 0.1013], ["O", 0.3905, 0.7907, 0.5592], ["O", 0.2376, 0.7232, 0.752], ["Y", 0.312, 0.1061, 0.2503], ["Mg", 0.2357, 0.1468, 0.5081], ["O", 0.9469, 0.6389, 0.7064], ["Y", 0.2201, 0.6101, 0.9145], ["O", 0.213, 0.4628, 0.2829], ["Mg", 0.1357, 0.6041, 0.3769], ["Mg", 0.2399, 0.37, 0.4316], ["Mg", 0.6933, 0.774, 0.7743], ["O", 0.9841, 0.4204, 0.1492], ["O", 0.624, 0.3972, 0.9424], ["O", 0.2849, 0.6971, 0.3345], ["Y", 0.2882, 0.9183, 0.0228], ["Mg", 0.5238, 0.9387, 0.9083], ["O", 0.0949, 0.747, 0.5124], ["O", 0.3516, 0.2366, 0.3957], ["Y", 0.7227, 0.0687, 0.46], ["Mg", 0.5048, 0.6845, 0.9668], ["O", 0.1937, 0.2132, 0.1407], ["O", 0.12, 0.2624, 0.9144], ["O", 0.5306, 0.7863, 0.8246], ["Y", 0.6365, 0.5168, 0.7773], ["O", 0.5068, 0.4714, 0.3505], ["Mg", 0.8989, 0.5915, 0.8724], ["O", 0.0035, 0.2688, 0.6646], ["O", 0.4109, 0.9525, 0.3446], ["Mg", 0.8403, 0.5434, 0.5793], ["O", 0.8902, 0.4129, 0.9005], ["O", 0.4639, 0.5717, 0.1185], ["O", 0.9054, 0.854, 0.0104], ["Y", 0.0386, 0.8074, 0.132], ["Mg", 0.9842, 0.3118, 0.5002], ["Mg", 0.4162, 0.7122, 0.7171], ["Mg", 0.3837, 0.4317, 0.2266], ["O", 0.5499, 0.0795, 0.5571], ["O", 0.4208, 0.3181, 0.107], ["O", 0.5576, 0.7278, 0.367], ["Mg", 0.8966, 0.5271, 0.3006], ["O", 0.5099, 0.3057, 0.6466], ["Mg", 0.1439, 0.2981, 0.7513], ["Mg", 0.347, 0.6937, 0.1739], ["O", 0.806, 0.8983, 0.7627], ["O", 0.2177, 0.4612, 0.0343], ["Y", 0.5459, 0.9089, 0.2055], ["Y", 0.2429, 0.8553, 0.4371], ["O", 0.7463, 0.4531, 0.2225], ["O", 0.9332, 0.9241, 0.2481], ["Y", 0.5346, 0.2009, 0.0043], ["Y", 0.4232, 0.1387, 0.7285], ["Mg", 0.2703, 0.2987, 0.0074], ["Mg", 0.7542, 0.7835, 0.0211], ["O", 0.6579, 0.9308, 0.0202], ["O", 0.727, 0.6543, 0.9036], ["O", 0.782, 0.8588, 0.4773], ["O", 0.7629, 0.4169, 0.6724], ["O", 0.1798, 0.4696, 0.7744], ["Y", 0.7988, 0.3547, 0.0678], ["O", 0.9899, 0.4902, 0.4786], ["Mg", 0.4616, 0.4432, 0.9905], ["Y", 0.0165, 0.0809, 0.3196], ["O", 0.0188, 0.6497, 0.2538], ["O", 0.1218, 0.9484, 0.9124], ["Y", 0.2085, 0.9159, 0.7386], ["O", 0.183, 0.0305, 0.3915], ["O", 0.2678, 0.2592, 0.6384], ["O", 0.4438, 0.8041, 0.0749], ["Y", 0.1196, 0.5934, 0.6361], ["Mg", 0.6722, 0.4108, 0.3773], ["O", 0.7238, 0.6704, 0.6448], ["O", 0.699, 0.9995, 0.2832], ["Mg", 0.6757, 0.2747, 0.6271], ["O", 0.7012, 0.1952, 0.0878], ["Mg", 0.1019, 0.3257, 0.23], ["O", 0.3582, 0.9799, 0.8498], ["O", 0.9457, 0.1675, 0.1626], ["O", 0.3878, 0.2873, 0.8697], ["O", 0.9069, 0.1298, 0.4723], ["O", 0.717, 0.7568, 0.1846], ["Mg", 0.7449, 0.0576, 0.8205], ["Mg", 0.0499, 0.4156, 0.969], ["Mg", 0.9425, 0.1086, 0.6419], ["Mg", 0.6827, 0.7114, 0.4858], ["O", 0.1616, 0.9766, 0.1532], ["Mg", 0.9511, 0.9323, 0.8623], ["O", 0.5764, 0.0921, 0.8431], ["Y", 0.6211, 0.6015, 0.2344], ["O", 0.1065, 0.2614, 0.3947], ["O", 0.4886, 0.567, 0.6433], ["Y", 0.9132, 0.8133, 0.6128], ["Y", 0.4221, 0.6157, 0.4623], ["Mg", 0.4527, 0.9486, 0.5161], ["O", 0.0226, 0.959, 0.6833], ["O", 0.6688, 0.2607, 0.452], ["Mg", 0.7958, 0.85, 0.3065], ["O", 0.2161, 0.7331, 0.0713], ["O", 0.0351, 0.6023, 0.9757]]}, "structure_after_r2scan": {"lattice_angstrom": [[11.562, 0.024, 0.183], [0.024, 11.246, 0.325], [0.183, 0.325, 11.103]], "sites_fractional": [["O", 0.8879, 0.1046, 0.885], ["Y", 0.7936, 0.039, 0.1104], ["O", 0.7724, 0.5645, 0.4348], ["O", 0.7724, 0.1003, 0.6572], ["O", 0.3024, 0.0291, 0.5969], ["Y", 0.354, 0.4321, 0.7102], ["Mg", 0.0707, 0.5544, 0.127], ["Y", 0.0594, 0.107, 0.0093], ["Mg", 0.507, 0.2701, 0.4756], ["O", 0.262, 0.5269, 0.5316], ["Mg", 0.8756, 0.2764, 0.7977], ["O", 0.3991, 0.5738, 0.8765], ["O", 0.4332, 0.04, 0.0874], ["O", 0.3908, 0.8023, 0.5553], ["O", 0.2304, 0.725, 0.7455], ["Y", 0.3315, 0.1241, 0.237], ["Mg", 0.239, 0.1588, 0.4932], ["O", 0.9367, 0.6286, 0.7079], ["Y", 0.2098, 0.618, 0.9137], ["O", 0.2479, 0.4793, 0.2871], ["Mg", 0.1549, 0.6135, 0.3679], ["Mg", 0.2485, 0.3812, 0.4468], ["Mg", 0.6886, 0.7516, 0.7803], ["O", 0.9866, 0.4177, 0.2049], ["O", 0.5873, 0.3935, 0.9241], ["O", 0.294, 0.7167, 0.3276], ["Y", 0.2903, 0.9126, 0.0254], ["Mg", 0.5192, 0.9433, 0.9055], ["O", 0.0953, 0.7541, 0.5074], ["O", 0.3681, 0.2586, 0.3794], ["Y", 0.7298, 0.0759, 0.4618], ["Mg", 0.5164, 0.6776, 0.9623], ["O", 0.1767, 0.2047, 0.148], ["O", 0.1203, 0.2548, 0.905], ["O", 0.53, 0.7922, 0.8176], ["Y", 0.6186, 0.4775, 0.7486], ["O", 0.5218, 0.468, 0.3694], ["Mg", 0.8748, 0.5805, 0.88], ["O", 0.9973, 0.2546, 0.6676], ["O", 0.4168, 0.9663, 0.3425], ["Mg", 0.8446, 0.5237, 0.5975], ["O", 0.892, 0.3993, 0.9186], ["O", 0.4709, 0.5557, 0.125], ["O", 0.9093, 0.8893, 0.0246], ["Y", 0.0361, 0.8231, 0.1478], ["Mg", 0.9891, 0.308, 0.4961], ["Mg", 0.4132, 0.7177, 0.7188], ["Mg", 0.4094, 0.4086, 0.2505], ["O", 0.5408, 0.0992, 0.5585], ["O", 0.4053, 0.3022, 0.1129], ["O", 0.5694, 0.7271, 0.3639], ["Mg", 0.9113, 0.5283, 0.3263], ["O", 0.5156, 0.3261, 0.6512], ["Mg", 0.1401, 0.2916, 0.7354], ["Mg", 0.3401, 0.6655, 0.168], ["O", 0.8139, 0.8639, 0.787], ["O", 0.191, 0.4514, 0.0412], ["Y", 0.5424, 0.8985, 0.212], ["Y", 0.2477, 0.8668, 0.4319], ["O", 0.752, 0.4606, 0.229], ["O", 0.9346, 0.9352, 0.2686], ["Y", 0.5423, 0.2099, 0.9927], ["Y", 0.4157, 0.1453, 0.7246], ["Mg", 0.2582, 0.292, 0.005], ["Mg", 0.7647, 0.8011, 0.0079], ["O", 0.667, 0.948, 0.9931], ["O", 0.7123, 0.6533, 0.9341], ["O", 0.7755, 0.8497, 0.4905], ["O", 0.7674, 0.3757, 0.6873], ["O", 0.1644, 0.4658, 0.7789], ["Y", 0.8331, 0.34, 0.1062], ["O", 0.9954, 0.4867, 0.4942], ["Mg", 0.4421, 0.4445, 0.996], ["Y", 0.0336, 0.0997, 0.3025], ["O", 0.0244, 0.6534, 0.2593], ["O", 0.1226, 0.9483, 0.9078], ["Y", 0.207, 0.918, 0.7339], ["O", 0.1952, 0.0443, 0.3782], ["O", 0.2694, 0.2783, 0.6189], ["O", 0.4477, 0.7933, 0.0762], ["Y", 0.1092, 0.5944, 0.6314], ["Mg", 0.6871, 0.4216, 0.3928], ["O", 0.7123, 0.6372, 0.6609], ["O", 0.6904, 0.9965, 0.2837], ["Mg", 0.6672, 0.2366, 0.643], ["O", 0.7, 0.2052, 0.0866], ["Mg", 0.1422, 0.3525, 0.2289], ["O", 0.357, 0.9781, 0.8438], ["O", 0.9315, 0.1685, 0.1426], ["O", 0.3698, 0.2867, 0.8639], ["O", 0.9166, 0.1423, 0.4548], ["O", 0.7253, 0.7709, 0.1803], ["Mg", 0.7376, 0.0299, 0.8215], ["Mg", 0.0601, 0.4185, 0.9293], ["Mg", 0.9388, 0.1005, 0.6309], ["Mg", 0.6828, 0.699, 0.497], ["O", 0.1582, 0.9725, 0.1496], ["Mg", 0.9546, 0.9359, 0.8558], ["O", 0.5758, 0.1073, 0.8265], ["Y", 0.6313, 0.6053, 0.2204], ["O", 0.1257, 0.2725, 0.4001], ["O", 0.4759, 0.5741, 0.6409], ["Y", 0.9144, 0.8095, 0.6148], ["Y", 0.4233, 0.627, 0.457], ["Mg", 0.4504, 0.9662, 0.5162], ["O", 0.0216, 0.9529, 0.6788], ["O", 0.6786, 0.2638, 0.4566], ["Mg", 0.7924, 0.8525, 0.3147], ["O", 0.2098, 0.7268, 0.071], ["O", 0.0186, 0.6014, 0.9652]]}, "run_times": ["r²SCAN and HSE06 on the channel's crystal in our DFT code (8 atoms): 8 s on 16 vCPUs (Intel Xeon).", "melt, quench and vibrations of the glass with PET-MAD, 6 runs (110 atoms): 3,032 to 3,095 s each on 4 vCPUs (AMD EPYC).", "r²SCAN relaxation of the glass in our DFT code, 6 runs (110 atoms): 83 to 278 s each on 16 vCPUs (AMD EPYC, Intel Xeon).", "levels of the glass in our DFT code, once with HSE06 and twice with dielectric-dependent PBE0, 6 runs (110 atoms): 227 to 669 s each on 16 vCPUs (AMD EPYC, Intel Xeon).", "melt and quench of the insulator on the channel with PET-MAD, 10 runs (290 atoms): 727 to 2,215 s each on 16 vCPUs (AMD EPYC, Intel Xeon).", "r²SCAN relaxation of the stack in our DFT code, 10 runs (386 atoms): 258 to 1,148 s each on 16 vCPUs (AMD EPYC, Intel Xeon)."]}